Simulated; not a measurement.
{"formula": "Lu2GeO5", "space_group": "C2/c", "property": "spin–orbit splittings at the band edges", "method": {"name": "r²SCAN with spin–orbit coupling", "program": "dft", "known_error": "In our tests on 11 semiconductors with no atom heavier than tellurium, r²SCAN's split-off energies were typically 5% under the measured ones (in Carrier and Wei, arXiv:cond-mat/0403409), while its gaps are usually too narrow, and its spin splittings have had only one test against measurement (Sakano et al., arXiv:1205.3005)."}, "notes": ["The bands, and so the gap, were made self-consistent with spin–orbit coupling, with no atom moved.", "The crystal has an inversion, which with time reversal keeps every level twofold, so no band's spins are split.", "r²SCAN puts lutetium's filled 4f level too high, so it may form the valence top here or mix into it, where a real crystal's doesn't.", "The remaining notes are on the crystal's structure and ground state.", "The gap in r²SCAN is typically 20 to 30% too narrow, by our tests."], "caution": "The crystal's structure or ground state is in some doubt; see the notes after the results.", "structure": {"cell": {"a": 14.686, "b": 6.734, "c": 10.281, "beta": 121.82}, "sites": [["Lu", "8f", 0.0361, 0.2416, 0.4676], ["Lu", "8f", 0.137, 0.1271, 0.8389], ["Ge", "8f", 0.1857, 0.4035, 0.3081], ["O", "8f", 0.0166, 0.0987, 0.8973], ["O", "8f", 0.0834, 0.4889, 0.1299], ["O", "8f", 0.118, 0.2001, 0.3286], ["O", "8f", 0.1946, 0.1577, 0.6775], ["O", "8f", 0.2054, 0.4227, 0.9459]], "relaxed_in": "r²SCAN", "starting_structure": "a calculated one from the Materials Project"}, "values": {"r²SCAN_gap_without_the_coupling_eV": 4.32, "r²SCAN_gap_with_the_coupling_eV": 4.19, "valence_top_at": "Γ", "conduction_bottom_at": "Γ", "valence_spin_splitting_meV": 0, "valence_spin_splitting_coefficient_α_eV_Å": 0, "conduction_spin_splitting_meV": 0, "conduction_spin_splitting_coefficient_α_eV_Å": 0}, "ground_state": {"method": "r²SCAN", "program": "dft", "energy_above_hull_meV_per_atom": 19, "magnetic_order": "none"}, "notes_on_the_results": {"notes": ["Without the coupling, neither edge is a threefold level that lies clear of the other bands, so no split-off energy is given.", "The remaining notes are on the crystal's structure and ground state.", "Another structure of this formula, one from the Materials Project in space group P2_1/c, lies 6 meV per atom below the crystal."]}, "run_times": {"this_property": ["r²SCAN+SOC single point with band energies (32 atoms, 30 k-points, with a search for the band edges over many further k-points): 77 s on 16 vCPUs (AMD EPYC)."]}}